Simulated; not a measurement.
{"formula": "SiTe2", "space_group": "Ibam", "property": "relaxed structure and formation energy", "method": {"name": "r²SCAN+rVV10", "program": "dft", "known_error": "On crystals of molecules or chains in our tests, it missed measured formation enthalpies by 0.07 eV per atom and volumes by 3% on average. Its competing phases and elements may have used any of our builds. Put on one zero, their energies agreed within 0.13 meV per atom in nine of ten, but about one magnetic run in fifty ended in another state."}, "notes": ["A learned potential took the relaxation's first steps, and DFT finished it. No distortion of lower symmetry was looked for, except any that an order of spins or orbitals brings, so the crystal may be unstable against one.", "The values with spin–orbit coupling rest on a further run, with no atom moved. All the others leave it out.", "The hull is built from a list of measured and predicted phases of these elements, in the same method. Most of those were relaxed by a learned potential and then loosely by DFT, which in a few left the potential's cell as it was.", "The formation energy is relative to diamond Si and trigonal Te.", "Its two gaps alone don't show whether spin–orbit coupling has inverted the bands.", "With spin–orbit coupling a gap in r²SCAN+rVV10 is usually too narrow, unless the bands are inverted, so it needn't be nearer the real one than the gap without."], "caution": "Some of these results are doubtful; see the notes after them.", "values": {"formation_energy_eV_per_atom": -0.051, "energy_above_hull_meV_per_atom": 32, "cohesive_energy_eV_per_atom": 3.33, "band_gap_eV": 0.36, "gap_is_direct": false, "least_direct_gap_eV": 0.43, "density_g_per_cm3": 4.54, "volume_Å3_per_atom": 34.56, "magnetic_order": "none", "formation_energy_with_spin_orbit_eV_per_atom": -0.043, "band_gap_with_spin_orbit_eV": 0.22, "least_direct_gap_with_spin_orbit_eV": 0.46, "dimensions_of_bonding": 1, "is_polar": false, "nearest_neighbours_Å": {"Si–Te": 2.52}, "neighbours": {"Si": "4 Te at 2.52 Å [SiTe₄ tetrahedron, angles 101 to 120°]", "Te": "2 Si at 2.52 Å (79° apart)"}, "shortest_distances_of_other_pairs_Å": {"Si–Si": 3.22}, "lowest_mixture_of_other_formulas": [{"formula": "Si2Te3", "space_group": "P1", "share_of_atoms": 0.833, "formation_energy_eV_per_atom": -0.097, "structure_is_from": "our own calculations"}, {"formula": "Te", "share_of_atoms": 0.167}], "energy_above_that_mixture_meV_per_atom": 30}, "measured": ["Measured on SiTe2 (phase not stated): density 4.39 g/cm³.", "Measured on SiTe2 (CdI2 type, P-3m1): density 4.39 g/cm³ (pycnometry)."], "structure": {"cell": {"a": 6.791, "b": 9.486, "c": 6.438}, "sites": [["Si", "4a", 0, 0, 0.25], ["Te", "8j", 0.2185, 0.1326, 0]], "relaxed_in": "r²SCAN+rVV10", "before_relaxation": {"source": "a calculated one from the Alexandria database", "space_group": "Ibam", "cell": {"a": 8.789, "b": 8.925, "c": 6.559}, "sites": [["Si", "4a", 0, 0, 0.25], ["Te", "8j", 0.1568, 0.1531, 0]]}}, "notes_on_the_results": {"notes": ["With a gap as narrow as this crystal's, r²SCAN+rVV10 can put the wrong valley lowest, as it does in Ge.", "The crystal's relaxation moved far from the starting structure.", "Through its 4 Te, Si shares edges with 2 Si.", "The strongest bonds, judged by their lengths, form chains, and the shortest contact between those is Te–Te at 3.94 Å.", "The crystal lies 32 meV per atom above another structure of this formula, one built by analogy with a form of SiS₂, in space group P2_1/c, whose strongest bonds, judged by their lengths, form a three-dimensional network. That structure has a formation energy of −0.082 eV per atom and 32.6 Å³ per atom, and is listed with 36 atoms in its primitive cell. On its own mesh of k-points, that structure's gap is 1.0 eV in r²SCAN+rVV10.", "No moments survive from a start with parallel spins.", "The band gap is indirect, from a point near k = (0.7, 0, 0) to the zone-boundary point k = (0, 1, 0). At their nearest, the two edges' k-points lie 0.28 Å⁻¹ apart. The least direct gap lies at the zone-boundary point k = (0, 1, 0). Here k is in the reciprocal axes of the conventional cell.", "In r²SCAN+rVV10, a gap as narrow as this crystal's is often half the real one, or less."]}, "run_times": {"relaxation_and_ground_state": ["The learned potential PET-MAD, first guess at the structure, which DFT may not use (6 atoms): 18 s on 4 vCPUs (AMD EPYC).", "r²SCAN+rVV10 single point, 4 runs (6 atoms): from 6 s (4×4×4 k-mesh, light settings) to 9 s (4×4×4 k-mesh, spin-polarised, light settings) on 4 vCPUs (AMD EPYC), summing to 30 s.", "r²SCAN+rVV10 relaxation, 2 runs (6 atoms): 10 s (108 k-points, 2 steps) and 23 s (96 k-points, 10 steps) on 4 vCPUs (AMD EPYC).", "r²SCAN+rVV10 relaxation (6 atoms, 192 k-points, 2 steps): 7 s on 16 vCPUs (AMD EPYC).", "r²SCAN+rVV10 single point with band energies (6 atoms, 5×5×5 k-mesh, bands at 103 k-points): 8 s on 16 vCPUs (AMD EPYC).", "r²SCAN+rVV10 single point with band energies (6 atoms, 5×5×5 k-mesh, bands at 15 k-points): 10 s on 4 vCPUs (AMD EPYC).", "r²SCAN+rVV10+SOC single point with band energies, 2 runs (6 atoms, 4×4×4 k-mesh): 9 s (with a search for the band edges over many further k-points) and 11 s (bands at 11 k-points) on 16 vCPUs (AMD EPYC).", "Together these used 15 vCPU-minutes."]}}